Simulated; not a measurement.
{"formula": "Sr2IrN2", "space_group": "I4/mmm", "property": "surface energy and work function", "of": {"face": "(1 1 0)", "termination": "Sr2IrN2, with Sr2IrN2 at 2.76 Å beneath it as cut"}, "method": {"name": "r²SCAN on a slab", "program": "dft", "known_error": "In our r²SCAN tests on four faces of Fe and Ni, work functions were 0.25 to 1.0 eV too low, and Fe's mean surface energy matched measurement; other magnets' are untested."}, "notes": ["Those differ slightly, which adds to the error of any difference between the runs, and can by itself fail a check.", "The slab was started in the crystal's magnetic order, and no other was tried at the face.", "The surface stress is rough: in our test on one face of a metal, it went from 0.8 to 1.9 N/m with the mesh and the thickness.", "The cut breaks 11.6 Sr–N (2.76 Å) bonds per nm², for the two new faces together.", "The slab is bare and stoichiometric. A learned potential (PET-OMat) chose its cut and starting positions, from which r²SCAN relaxed it. A reconstruction may have been missed, and no other thickness was tried.", "The values leave out spin–orbit coupling."], "caution": "The crystal's structure or ground state is in some doubt; see the notes after the results.", "values": {"surface_energy_J_per_m2": 0.55, "work_function_eV": 2.64, "tensile_surface_stress_averaged_over_directions_N_per_m": 1.0, "outer_atoms_move_out_from_slab_middle_A": {"Sr": -0.11, "Ir": 0.12, "N": -0.12}}, "structure": {"cell": {"a": 3.904, "c": 12.531}, "sites": [["Sr", "4e", 0, 0, 0.3556], ["Ir", "2a", 0, 0, 0], ["N", "4e", 0, 0, 0.1474]], "relaxed_in": "r²SCAN", "starting_structure": "a calculated one, made by putting other elements into a structure from the Materials Project or the Crystallography Open Database and relaxing it with the learned potential PET-OMat", "slab": {"atoms": 40, "thickness_A": 11.0, "surface_cell": {"a": 5.52, "b": 12.53, "gamma": 90.0}}}, "ground_state": {"method": "r²SCAN", "program": "dft", "energy_above_hull_meV_per_atom": 0, "magnetic_order": "antiferromagnetic"}, "notes_on_the_results": {"notes": ["The remaining notes are on the crystal's structure and ground state.", "DFT often gives a metal weak moments that the real one lacks, so this one's may not be real."]}, "run_times": {"this_property": ["The learned potential PET-OMat, first guess at the structure, which DFT may not use (10 atoms): 7 s on 4 vCPUs (Intel Xeon).", "The learned potential PET-OMat, screening and relaxations of candidate slabs, 3 runs (at most 96 atoms): from 24 s (1 face) to 2.9 min (13 faces) on 16 vCPUs (AMD EPYC), summing to 4.5 min.", "r²SCAN relaxation in a fixed cell, 2 runs (spin-polarised, cell with vacuum): 15 s (10 atoms, 100 k-points, 5 steps) and 56 s (40 atoms, 21 k-points, 6 steps) on 16 vCPUs (AMD EPYC).", "r²SCAN single point, 2 runs (spin-polarised): 37 s (10 atoms, 1,200 k-points) and 50 s (40 atoms, 50 k-points, cell with vacuum) on 16 vCPUs (AMD EPYC).", "r²SCAN single point (10 atoms, 196 k-points, spin-polarised, cell with vacuum): 39 s on 4 vCPUs (Intel Xeon 6975P-C).", "r²SCAN single point (10 atoms, 1,176 k-points, spin-polarised): 3 s on one H100 GPU.", "r²SCAN relaxation in a fixed cell (30 atoms, 30 k-points, spin-polarised, cell with vacuum, 5 steps): 2.2 min on 16 vCPUs (Intel Xeon).", "r²SCAN single point (30 atoms, 70 k-points, spin-polarised, cell with vacuum): 7.8 min on 16 vCPUs (AMD EPYC).", "r²SCAN single point (10 atoms, 1,260 k-points, spin-polarised): 29 s on 16 vCPUs (AMD EPYC).", "Together these used 4.8 vCPU-hours and 3 s of an H100.", "These runs were for 3 cuts of its faces together."]}}